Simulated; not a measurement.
{"formula": "NaAgC5O5·2H2O", "space_group": "Pbcm", "property": "band gap", "method": {"name": "HSE06, without phonons or spin–orbit coupling, but for the values that name the coupling", "program": "dft", "known_error": "In our tests on 80 compounds of Cu or Ag, HSE06 missed the measured gap by 0.35 eV on average, and was usually too narrow."}, "notes": ["Coordinates of k are in the reciprocal axes of the conventional cell."], "caution": "The crystal's structure or ground state is in some doubt; see the notes after the results.", "values": {"band_gap_eV": 2.52, "gap_type": "indirect", "valence_top_at": "zone-boundary point k = (0.5, 0, 0)", "conduction_bottom_at": "Γ", "least_direct_gap_eV": 2.56, "least_direct_gap_at": "Γ", "band_gap_with_spin_orbit_eV": 2.5}, "structure": {"cell": {"a": 8.726, "b": 5.948, "c": 14.457}, "sites": [["Na", "4c", 0.0826, 0.25, 0], ["Ag", "4c", 0.5265, 0.25, 0], ["H", "8e", 0.0263, 0.5526, 0.1521], ["H", "8e", 0.1927, 0.6002, 0.1198], ["C", "4d", 0.2292, 0.0792, 0.25], ["C", "8e", 0.3288, 0.0969, 0.1683], ["C", "8e", 0.4879, 0.1135, 0.1998], ["O", "4d", 0.0887, 0.0512, 0.25], ["O", "8e", 0.0914, 0.5623, 0.097], ["O", "8e", 0.2897, 0.0954, 0.0858], ["O", "8e", 0.4001, 0.6257, 0.1458]], "relaxed_in": "r²SCAN+rVV10", "starting_structure": "a measured one from the Crystallography Open Database"}, "ground_state": {"method": "r²SCAN+rVV10", "program": "dft", "energy_above_hull_meV_per_atom": 208, "band_gap_eV": 1.7, "magnetic_order": "none"}, "notes_on_the_results": {"notes": ["The gap with spin–orbit coupling is HSE06's, less the 0.02 eV that the coupling takes from the gap in r²SCAN on this structure.", "The remaining notes are on the crystal's structure and ground state.", "Its volume ends 6% smaller than in the measured structure from which it began."]}, "run_times": {"this_property": ["HSE06 single point with band energies (72 atoms, 18 k-points, bands at 6 k-points): 69 s on 32 vCPUs (AMD EPYC).", "r²SCAN single point (72 atoms, 12 k-points): 22 s on 4 vCPUs (AMD EPYC).", "r²SCAN single point (72 atoms, 60 k-points): 17 s on 16 vCPUs (AMD EPYC).", "r²SCAN single point with band energies, 2 runs (72 atoms, 12 k-points): 31 s (bands at 38 k-points) and 48 s (bands at 81 k-points) on 16 vCPUs (AMD EPYC).", "r²SCAN+SOC single point with band energies (72 atoms, 12 k-points, with a search for the band edges over many further k-points): 38 s on 16 vCPUs (AMD EPYC).", "Together these used 74 vCPU-minutes.", "Of these, the runs added for a study of the band edges with spin–orbit coupling (methods run: r²SCAN, r²SCAN+SOC) used 37 vCPU-minutes.", "A calculation may also rest on runs that weren't added for it."]}}